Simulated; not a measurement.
{"formula": "K2CaZr(C2O4)4·8H2O", "space_group": "I-4", "property": "effective masses", "method": {"name": "r²SCAN+rVV10 without spin–orbit coupling or phonons, as the bare bands' conductivity masses, averaged over each edge's carriers at 300 K", "program": "The DFT code and BoltzTraP2 26.3.1"}, "notes": ["A carrier's mass is the harmonic mean over directions.", "The distance to the next band is the least at one k-point, among the states within 0.1 eV of the edge.", "A density-of-states mass gives the effective density of states at 300 K, and can lie under the conductivity mass where a band isn't parabolic.", "Coordinates of k are in the reciprocal axes of the conventional cell.", "The remaining notes are on the crystal's structure and ground state.", "The gap in r²SCAN+rVV10 is typically 20 to 30% too narrow, by our tests."], "caution": "Some of these results are doubtful; see the notes after them.", "structure": {"cell": {"a": 11.294, "c": 8.66}, "sites": [["K", "2a", 0, 0, 0], ["K", "2c", 0, 0.5, 0.25], ["Ca", "2b", 0, 0, 0.5], ["Zr", "2d", 0, 0.5, 0.75], ["H", "8g", 0.0911, 0.2459, 0.2624], ["H", "8g", 0.0917, 0.7413, 0.9906], ["H", "8g", 0.1684, 0.7499, 0.1394], ["H", "8g", 0.1678, 0.2509, 0.1123], ["C", "8g", 0.0015, 0.2782, 0.5465], ["C", "8g", 0.0072, 0.7685, 0.7122], ["O", "8g", 0.0035, 0.2062, 0.4386], ["O", "8g", 0.005, 0.687, 0.8154], ["O", "8g", 0.0066, 0.3899, 0.5367], ["O", "8g", 0.016, 0.8755, 0.7341], ["O", "8g", 0.1469, 0.2951, 0.2057], ["O", "8g", 0.1478, 0.792, 0.044]], "relaxed_in": "r²SCAN+rVV10", "starting_structure": "a measured one from the Crystallography Open Database"}, "values": {"electron_mass_mₑ": 14, "electron_masses_by_direction_mₑ": {"in the ab plane": 13, "along c": 18}, "electron_density_of_states_mass_mₑ": 8.4, "effective_density_of_conduction_states_at_300_K_per_cm3": 6.1e+20, "conduction_bottom_at": "Γ", "distance_to_the_next_conduction_band_eV": 0.41, "hole_mass_mₑ": 6.8, "hole_masses_by_direction_mₑ": {"in the ab plane": 4.9, "along c": 29}, "hole_density_of_states_mass_mₑ": 16, "effective_density_of_valence_states_at_300_K_per_cm3": 1.7e+21, "valence_top_at": "zone-boundary point k = (0.5, 0, 0.5)", "distance_to_the_next_valence_band_eV": 0.0}, "ground_state": {"method": "r²SCAN+rVV10", "program": "dft", "energy_above_hull_meV_per_atom": 35, "magnetic_order": "none"}, "notes_on_the_results": {"on_the_method": {"known_error": "We have no test on bands as narrow as its electrons' and holes', whose masses depend strongly on the functional, and whose real carriers often hop as small polarons."}}, "run_times": {"this_property": ["r²SCAN+rVV10 single point with band energies, 6 runs (52 atoms, 3×3×3 k-mesh): from 10 s (bands at 1 k-point) to 1.9 min (bands at 264 k-points) on 16 vCPUs (AMD EPYC), summing to 7.0 min.", "BoltzTraP2, band interpolation and Boltzmann transport (52 atoms, 8 bands, 376 irreducible k-points): 5 s on 4 vCPUs (Intel Xeon).", "Together these used 1.9 vCPU-hours."]}}